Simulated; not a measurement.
{"formula": "Zr2InC", "space_group": "P6_3/mmc", "property": "relaxed structure and ground state", "method": {"name": "rev-vdW-DF2", "program": "VASP 6.6.1", "in_general": "The crystal is relaxed with density functional theory in VASP, a plane-wave PAW code, using rev-vdW-DF2, a nonlocal van der Waals functional, with spin. DFT starts from a learned potential's guess (PET-MAD or PET-OMat) where that lies near the starting structure, and from the starting structure too where the guess goes far. A few collinear magnetic orders are tried wherever a moment survives, and the relaxation keeps the starting symmetry unless such an order lowers it. All this is at 0 K, for perfectly ordered crystals, without zero-point energy, spin–orbit coupling or a Hubbard U. VASP gives the energies, forces and stresses, and our own optimiser moves the atoms and the cell, with the stress corrected for the finite cutoff."}, "values": {"volume_Å3_per_atom": 18.23, "density_g_per_cm3": 7.04, "formation_energy_eV_per_atom": -0.773, "band_gap_eV": 0.0, "magnetic_order": "none"}, "structure": {"cell": {"a": 3.35, "c": 15}, "sites": [["Zr", "4f", "1/3", "2/3", 0.5823], ["In", "2c", "1/3", "2/3", 0.25], ["C", "2a", 0, 0, 0]], "relaxed_in": "rev-vdW-DF2", "starting_structure": "a calculated one from the Materials Project", "before_relaxation": {"space_group": "P6_3/mmc", "cell": {"a": 3.363, "c": 15.034}, "sites": [["Zr", "4f", "1/3", "2/3", 0.5823], ["In", "2c", "1/3", "2/3", 0.25], ["C", "2a", 0, 0, 0]]}}, "notes_on_the_results": {"notes": ["Relaxed Zr₂InC: space group P6_3/mmc, 8 atoms in the primitive cell, 18.23 Å³ per atom, 7.04 g/cm³", "Neighbours: Zr has 3 C at 2.30 Å, 9 Zr (3 at 3.14 and 6 at 3.35 Å) and 3 In at 3.17 Å. In has 6 Zr at 3.17 Å and 6 In at 3.35 Å [anticuboctahedron]. C has 6 Zr at 2.30 Å [CZr₆ octahedron, angles 86 to 94°].", "Formation energy: −0.773 eV per atom, from hcp Zr (space group P6_3/mmc), tetragonal In (space group I4/mmm) and graphite (space group P6_3/mmc).", "Magnetism: no moments. No lower state came from starting with parallel spins.", "Band gap (rev-vdW-DF2): none, so it is a metal. Its electrons could fill whole bands, but these overlap the next by at least 1.81 eV. The density of states at the Fermi level, averaged over about 0.1 eV, is 0.29 per eV per atom."]}, "run_times": {"this_calculation": ["VASP, rev-vdW-DF2 single point, 4 runs (8 atoms): from 39 s (300 k-points, light settings) to 2.8 min (54 k-points, spin-polarised, light settings) on 16 vCPUs, summing to 5.9 min.", "The learned potential PET-OMat, finite-difference Hessian to precondition DFT's relaxation (8 atoms): 13 s on 4 vCPUs (AMD EPYC).", "VASP, rev-vdW-DF2 relaxation (8 atoms, 162 k-points, 4 steps): 4.1 min on 16 vCPUs (AMD EPYC).", "VASP, rev-vdW-DF2 single point with band energies (8 atoms, 432 k-points, bands at 96 k-points): 2.5 min on 16 vCPUs (Intel Xeon).", "Together these used 3.4 vCPU-hours."]}}